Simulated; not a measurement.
{"formula": "CoPt", "space_group": "P4/mmm", "property": "a calculation that gave no result", "of": {"calculation": "a search for hops corrected by DFT", "settings": {"ion": "Co", "by": "interstitial", "directions": 1}}, "method": {"name": "a search for hops corrected by DFT, for the crystal as relaxed in r²SCAN", "program": "UPET 0.3.1, and the DFT code"}, "notes": ["The remaining notes are on the crystal's structure and ground state.", "r²SCAN puts the magnetic metals Cr, Fe and Co too low in energy beside many of their compounds, so one that has been made can seem unstable, most of all where that element is among its competing phases.", "r²SCAN can give a metal moments that are too large, or that the real one lacks, and can choose the wrong order."], "structure": {"cell": {"a": 2.675, "c": 3.732}, "sites": [["Co", "1a", 0, 0, 0], ["Pt", "1d", 0.5, 0.5, 0.5]], "relaxed_in": "r²SCAN", "starting_structure": "a measured one from the Crystallography Open Database"}, "ground_state": {"method": "r²SCAN", "program": "dft", "energy_above_hull_meV_per_atom": 3, "magnetic_order": "ferromagnetic"}, "notes_on_the_results": {"notes": ["No barrier is given for interstitial Co, since a calculation of the supercell couldn't be completed. The search ran in the learned potential PET-OMat, in a supercell of 64 atoms that repeats every 10.6 Å, with the crystal's lattice held. The interstitial is neutral, since the crystal is a metal. As the potential relaxes it in this supercell, without DFT, the interstitial can rest in several forms. Form A is at (0.50, 0.50, 0.16), with 4 Co at 2.21 Å and 2 Pt at 2.24 to 2.51 Å. Form B, which is 0.12 eV higher, is a pair of Co atoms 2.08 Å apart that share one Co site. In r²SCAN, form B is the lowest, and form A is 0.12 eV higher. The potential's own energies, on structures that it relaxed and DFT didn't, give 0.16 eV in this supercell. DFT has no energy for the saddle that limits the path, and each figure that it has comes from a run that broke down, so it is no result. For such a defect a potential can be much farther from DFT than for a simple ion in a salt. In the supercell the potential has 0.16 eV for the saddle that limits its own easiest path, and on the same structures, with no atom moved, a second potential, MACE-MPA-0, has 0.18 eV."]}, "run_times": {"this_calculation": ["The learned potential PET-OMat, relaxations and nudged elastic bands for an interstitial's hops (65 atoms, at least 16 paths, minima and saddles relaxed again with 257 atoms): 20 min on 16 vCPUs (AMD EPYC).", "The learned potential PET-OMat, finite-difference Hessian to precondition DFT's steps, 3 runs (65 atoms): 32 to 33 s each on 4 vCPUs (Intel Xeon), summing to 98 s.", "r²SCAN single point, 2 runs (65 atoms, 75 k-points, spin-polarised): 15 to 32 min each on 16 vCPUs (AMD EPYC).", "r²SCAN single point, 2 runs (65 atoms, 75 k-points, spin-polarised): 1.7 to 2.8 h each on 32 vCPUs (AMD EPYC).", "r²SCAN single point, with its SCF unconverged, 4 runs (65 atoms, 75 k-points, spin-polarised): 55 min to 4.0 h each on 16 vCPUs (AMD EPYC), summing to 8.7 h.", "r²SCAN single point, out of memory (65 atoms, 75 k-points, spin-polarised): 2 s on 32 vCPUs (AMD EPYC).", "Together these used 301 vCPU-hours."]}}